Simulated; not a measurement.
{"formula": "Cs3SbBr2F6", "space_group": "C2/m", "property": "spin–orbit splittings at the band edges", "method": {"name": "r²SCAN with spin–orbit coupling", "program": "dft", "known_error": "In our tests on 11 semiconductors with no atom heavier than tellurium, r²SCAN's split-off energies were typically 5% under the measured ones (in Carrier and Wei, arXiv:cond-mat/0403409), while its gaps are usually too narrow, and its spin splittings have had only one test against measurement (Sakano et al., arXiv:1205.3005)."}, "notes": ["The bands, and so the gap, were made self-consistent with spin–orbit coupling, with no atom moved.", "The crystal has an inversion, which with time reversal keeps every level twofold, so no band's spins are split.", "The remaining notes are on the crystal's structure and ground state.", "The gap of a halide in r²SCAN is typically 25 to 35% too narrow, by our tests."], "values": {"r²SCAN_gap_without_the_coupling_eV": 3.09, "r²SCAN_gap_with_the_coupling_eV": 3.0, "valence_top_at": "Γ", "conduction_bottom_at": "Γ", "valence_spin_splitting_meV": 0, "valence_spin_splitting_coefficient_α_eV_Å": 0, "conduction_spin_splitting_meV": 0, "conduction_spin_splitting_coefficient_α_eV_Å": 0}, "structure": {"cell": {"a": 17.456, "b": 8.321, "c": 5.533, "beta": 90.2}, "sites": [["Cs", "2a", 0, 0, 0], ["Cs", "4f", 0.25, 0.25, 0.5], ["Sb", "2d", 0, 0.5, 0.5], ["Br", "4i", 0.1983, 0, 0.9995], ["F", "4i", 0.3907, 0, 0.5043], ["F", "8j", 0.0013, 0.3362, 0.7372]], "relaxed_in": "r²SCAN", "starting_structure": "a calculated one from the Alexandria database"}, "ground_state": {"method": "r²SCAN", "program": "dft", "energy_above_hull_meV_per_atom": 65, "magnetic_order": "none"}, "notes_on_the_results": {"notes": ["Without the coupling, the valence edge at Γ has three levels within 212 meV. With it, the second pair of levels there lies 158 meV lower than the first, and the third 540 meV lower. The closest fit to one threefold level has a split-off energy of 437 meV. That doesn't count as a value, since without the coupling another level lies 436 meV lower, and the coupling here may be strong enough to mingle the two.", "Without the coupling, the conduction edge isn't a threefold level that lies clear of the other bands, so it gets no split-off energy.", "The remaining notes are on the crystal's structure and ground state.", "The crystal's structure is within 0.1 Å of space group Cmmm."]}, "run_times": {"this_property": ["r²SCAN+SOC single point with band energies (12 atoms, 24 k-points, with a search for the band edges over many further k-points): 19 s on 16 vCPUs (Intel Xeon)."]}}